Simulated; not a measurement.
{"formula": "RhPd3As8", "space_group": "R-3", "property": "relaxed structure and formation energy", "method": {"name": "r²SCAN", "program": "dft", "known_error": "On compounds other than oxides and halides in our tests, it missed measured formation enthalpies by 0.06 eV per atom and volumes by 1.6% on average. Its competing phases and elements may have used any of our builds. Put on one zero, their energies agreed within 0.13 meV per atom in nine of ten, but about one magnetic run in fifty ended in another state."}, "notes": ["A learned potential took the relaxation's first steps, and DFT finished it. No distortion of lower symmetry was looked for, except any that an order of spins or orbitals brings, so the crystal may be unstable against one.", "The hull is built from a list of measured and predicted phases of these elements, in the same method. Most of those were relaxed by a learned potential and then loosely by DFT, which in a few left the potential's cell as it was.", "In our tests the cohesive energies of 22 transition metals missed by 0.4 eV per atom on average, and a compound carries its elements' errors in proportion.", "The states at the Fermi level are averaged over about 0.1 eV.", "A label such as As1 counts that element's sites, in the structure's order.", "The formation energy is relative to fcc Rh, fcc Pd (ferromagnetic in r²SCAN, unlike the real metal; the moments lower that metal by about 10 meV per Pd atom) and black As (not its usual form).", "Our list of phases has no other structure of this formula, so none was compared."], "values": {"formation_energy_eV_per_atom": -0.383, "energy_above_hull_meV_per_atom": 17, "cohesive_energy_eV_per_atom": 3.77, "band_gap_eV": 0.0, "states_at_fermi_level_per_eV_per_atom": 0.37, "unenhanced_sommerfeld_coefficient_mJ_per_K2_per_mol_of_atoms": 0.86, "density_g_per_cm3": 7.83, "volume_Å3_per_atom": 18.06, "magnetic_order": "none", "dimensions_of_bonding": 3, "is_polar": false, "nearest_neighbours_Å": {"As–As": 2.41, "Rh–As": 2.46, "Pd–As": 2.51}, "neighbours": {"Rh": "6 As at 2.46 Å [RhAs₆ octahedron, angles 86 to 94°]", "Pd": "6 As (2 at 2.51, 2 at 2.53 and 2 at 2.54 Å) [PdAs₆ octahedron, angles 85 to 95°]", "As1": "1 As at 2.42 Å and 3 Pd at 2.51 Å", "As2": "1 As at 2.41 Å, 1 Rh at 2.46 Å and 2 Pd at 2.53 and 2.54 Å"}, "lowest_mixture_of_other_formulas": [{"formula": "PdAs2", "space_group": "Pa-3", "share_of_atoms": 0.75, "formation_energy_eV_per_atom": -0.345, "structure_is_from": "the Materials Project"}, {"formula": "RhAs2", "space_group": "P2_1/c", "share_of_atoms": 0.25, "formation_energy_eV_per_atom": -0.568, "structure_is_from": "the Materials Project"}], "energy_above_that_mixture_meV_per_atom": 17}, "structure": {"cell": {"a": 8.481, "c": 10.439}, "sites": [["Rh", "3a", 0, 0, 0], ["Pd", "9e", 0.5, 0, 0], ["As", "6c", 0, 0, 0.3842], ["As", "18f", 0.0126, 0.2513, 0.8733]], "relaxed_in": "r²SCAN", "before_relaxation": {"source": "a guess, made by putting other elements into another crystal's structure, and relaxing or resizing it with learned potentials", "space_group": "R-3", "cell": {"a": 8.511, "c": 10.467}, "sites": [["Rh", "3a", 0, 0, 0], ["Pd", "9e", 0.5, 0, 0], ["As", "6c", 0, 0, 0.3843], ["As", "18f", 0.013, 0.2508, 0.8738]]}}, "notes_on_the_results": {"notes": ["Through its 6 As, Rh shares corners with 12 Pd. Through its 6 As, Pd shares corners with 4 Rh and 8 Pd (Pd–As–Pd 114 to 116°).", "The relaxed crystal is itself among the listed phases, one built by analogy with a form of Pd₃AuSb₈.", "No lower state came from starting with parallel spins."]}, "run_times": {"relaxation_and_ground_state": ["The learned potential PET-MAD, first guess at the structure, which DFT may not use (12 atoms): 17 s on 4 vCPUs (Intel Xeon).", "r²SCAN single point, 2 runs (12 atoms): 24 s (175 k-points, light settings) and 31 s (54 k-points, spin-polarised) on 4 vCPUs (Intel Xeon).", "r²SCAN single point, 3 runs (12 atoms): from 7 s to 18 s (both of those: 175 k-points, spin-polarised, light settings) on 16 vCPUs, summing to 32 s.", "r²SCAN relaxation (12 atoms, 196 k-points, 5 steps): 9 s on 16 vCPUs (AMD EPYC).", "r²SCAN single point with band energies (12 atoms, 250 k-points, bands at 178 k-points): 25 s on 16 vCPUs (Intel Xeon).", "Together these used 22 vCPU-minutes."]}}